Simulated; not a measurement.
{"series": "The In–Pd system: Hall coefficients", "what_changes": "the structure, and the share of Pd where the formulas differ", "about": "These values are gathered from the members' own records, and the series may have further members that aren't given here. A pair of members is compared in the methods that have both. The methods disagree on it if two put it in opposite orders, each by more than any stated margin, and it's otherwise too close to tell if one is within that margin. Signs are counted likewise. A percentage is null where the mean size is within the margin. Agreement between methods doesn't show that they're right.", "quantities": [{"quantity": "the mean weak-field Hall coefficient at 295 K, for equal mean free paths, in 1e-10 m³/C", "methods_and_checks": ["Plane-wave PAW DFT, on perfect crystals at zero pressure, some of which may really be disordered, or stable only at another pressure or temperature. The main method is r²SCAN. Every method takes the main one's 0 K lattice. The transport is semiclassical, and the scattering isn't calculated: all states are assumed to have equal paths. The mean is a third of the Hall tensor's trace, and is negative for electrons. Our Hall coefficients missed their lab check, which was fixed beforehand for equal paths. In 15 nonmagnetic compounds at room temperature, two of them silicides and none an aluminide, the main method's differed from the measured ones by a median 59%, with one sign wrong, and 5 of 14 elements' signs were wrong too. For equal times the compounds' differed by 57%, with no sign wrong. With the phonons' own scattering they differed by 39%, with no sign wrong, in the 14 that gave a value. Most of the measurements are of films or were read off figures, and three doubtful ones were left out. Other studies of three of our worst misses, which we looked for only afterwards, differ from those used by up to tenfold and lie nearer to ours, so these figures may overstate our errors up to twofold."], "members": [{"member": "Pd2In3 (P-3m1)", "r²SCAN": 2.44, "PBEsol": 2.42, "LAK": 2.46, "HSE06": 2.28, "r²SCAN with spin–orbit coupling": 2.46}, {"member": "PdIn (Pm-3m)", "r²SCAN": 0.649, "PBEsol": 0.464, "LAK": 0.682, "HSE06": 0.67, "r²SCAN with spin–orbit coupling": 0.652}, {"member": "Pd5In3 (Pbam)", "note": "In HSE06 the program warned of a possible lower state, with a gap or unpaired spins, though true metals can get that warning too. None was searched for. The mean Hall coefficient's sign depends on the scattering: r²SCAN's for equal paths is the opposite of that for equal times, and so may be wrong.", "r²SCAN": -2.25, "PBEsol": -2.59, "LAK": -1.87, "HSE06": -1.87, "r²SCAN with spin–orbit coupling": -2.12}, {"member": "Pd2In (Pnma)", "note": "The mean Hall coefficient's sign depends on the scattering: r²SCAN's for equal paths is the opposite of that for equal times, and so may be wrong. In r²SCAN its bands' parts of the mean Hall coefficient for equal paths nearly cancel, so unequal scattering could change even its sign. In r²SCAN its ρλ differs 2.2-fold between directions, so a polycrystal's Hall coefficient can lie far from this mean.", "r²SCAN": -0.334, "PBEsol": -0.191, "LAK": -0.496, "HSE06": -0.137, "r²SCAN with spin–orbit coupling": -0.096}, {"member": "Pd3In (I4/mmm)", "r²SCAN": 9.81, "PBEsol": 9.42, "LAK": 8.35, "HSE06": 10.3, "r²SCAN with spin–orbit coupling": 10.8}, {"member": "Pd3In (Pm-3m)", "note": "In HSE06 the program warned of a possible lower state, with a gap or unpaired spins, though true metals can get that warning too. None was searched for. The mean Hall coefficient's sign depends on the scattering: r²SCAN's for equal paths is the opposite of that for equal times and the phonons' own scattering in r²SCAN and RPBE, and so may be wrong.", "r²SCAN": 0.699, "PBEsol": 0.915, "LAK": 0.414, "HSE06": 0.104, "r²SCAN with spin–orbit coupling": 0.616}], "agreement": {"margin": 0.05, "all methods": {"on_each_member's_sign": {"agree": 6, "disagree": 0}, "on_each_pair's_order": {"agree": 14, "disagree": 1}}, "PBEsol against r²SCAN": {"on_each_member's_sign": {"agree": 6, "disagree": 0}, "on_each_pair's_order": {"agree": 14, "disagree": 0, "too_close_to_tell": 1}, "mean_difference": -0.096, "mean_absolute_difference_as_percent_of_the_mean_size": 8.0, "mean_absolute_difference_in_changes_between_members_as_percent_of_their_mean_size": 6.8}, "LAK against r²SCAN": {"on_each_member's_sign": {"agree": 6, "disagree": 0}, "on_each_pair's_order": {"agree": 14, "disagree": 0, "too_close_to_tell": 1}, "mean_difference": -0.246, "mean_absolute_difference_as_percent_of_the_mean_size": 14.5, "mean_absolute_difference_in_changes_between_members_as_percent_of_their_mean_size": 15.1}, "HSE06 against r²SCAN": {"on_each_member's_sign": {"agree": 6, "disagree": 0}, "on_each_pair's_order": {"agree": 14, "disagree": 0, "too_close_to_tell": 1}, "mean_difference": 0.0555, "mean_absolute_difference_as_percent_of_the_mean_size": 11.4, "mean_absolute_difference_in_changes_between_members_as_percent_of_their_mean_size": 10.5}, "r²SCAN with spin–orbit coupling against r²SCAN": {"on_each_member's_sign": {"agree": 6, "disagree": 0}, "on_each_pair's_order": {"agree": 14, "disagree": 0, "too_close_to_tell": 1}, "mean_difference": 0.216, "mean_absolute_difference_as_percent_of_the_mean_size": 9.0, "mean_absolute_difference_in_changes_between_members_as_percent_of_their_mean_size": 9.0}}}, {"quantity": "the mean weak-field Hall coefficient at 295 K, for equal relaxation times, in 1e-10 m³/C", "methods_and_checks": ["Plane-wave PAW DFT, on perfect crystals at zero pressure, some of which may really be disordered, or stable only at another pressure or temperature. The main method is r²SCAN. Every method takes the main one's 0 K lattice. The transport is semiclassical, and the scattering isn't calculated: all states are assumed to have equal times. The mean is a third of the Hall tensor's trace, and is negative for electrons. Our Hall coefficients missed their lab check, which was fixed beforehand for equal paths. In 15 nonmagnetic compounds at room temperature, two of them silicides and none an aluminide, the main method's differed from the measured ones by a median 59%, with one sign wrong, and 5 of 14 elements' signs were wrong too. For equal times the compounds' differed by 57%, with no sign wrong. With the phonons' own scattering they differed by 39%, with no sign wrong, in the 14 that gave a value. Most of the measurements are of films or were read off figures, and three doubtful ones were left out. Other studies of three of our worst misses, which we looked for only afterwards, differ from those used by up to tenfold and lie nearer to ours, so these figures may overstate our errors up to twofold."], "members": [{"member": "Pd2In3 (P-3m1)", "r²SCAN": 2.86, "PBEsol": 2.86, "LAK": 2.95, "HSE06": 2.51, "r²SCAN with spin–orbit coupling": 2.9}, {"member": "PdIn (Pm-3m)", "r²SCAN": 0.458, "PBEsol": 0.439, "LAK": 0.496, "HSE06": 0.45, "r²SCAN with spin–orbit coupling": 0.47}, {"member": "Pd5In3 (Pbam)", "note": "In HSE06 the program warned of a possible lower state, with a gap or unpaired spins, though true metals can get that warning too. None was searched for. The mean Hall coefficient's sign depends on the scattering: r²SCAN's for equal paths is the opposite of that for equal times, and so may be wrong.", "r²SCAN": 0.122, "PBEsol": 0.327, "LAK": -0.049, "HSE06": 0.109, "r²SCAN with spin–orbit coupling": 0.365}, {"member": "Pd2In (Pnma)", "note": "The mean Hall coefficient's sign depends on the scattering: r²SCAN's for equal paths is the opposite of that for equal times, and so may be wrong. In r²SCAN its bands' parts of the mean Hall coefficient for equal paths nearly cancel, so unequal scattering could change even its sign. In r²SCAN its ρλ differs 2.2-fold between directions, so a polycrystal's Hall coefficient can lie far from this mean.", "r²SCAN": 0.143, "PBEsol": 0.397, "LAK": -0.138, "HSE06": 0.269, "r²SCAN with spin–orbit coupling": 0.461}, {"member": "Pd3In (I4/mmm)", "r²SCAN": 6.62, "PBEsol": 7.8, "LAK": 5.69, "HSE06": 6.68, "r²SCAN with spin–orbit coupling": 8.1}, {"member": "Pd3In (Pm-3m)", "note": "In HSE06 the program warned of a possible lower state, with a gap or unpaired spins, though true metals can get that warning too. None was searched for. The mean Hall coefficient's sign depends on the scattering: r²SCAN's for equal paths is the opposite of that for equal times and the phonons' own scattering in r²SCAN and RPBE, and so may be wrong.", "r²SCAN": -1.03, "PBEsol": -0.492, "LAK": -1.68, "HSE06": -1.99, "r²SCAN with spin–orbit coupling": -0.78}], "agreement": {"margin": 0.05, "all methods": {"on_each_member's_sign": {"agree": 4, "disagree": 1, "too_close_to_tell": 1}, "on_each_pair's_order": {"agree": 13, "disagree": 1, "too_close_to_tell": 1}}, "PBEsol against r²SCAN": {"on_each_member's_sign": {"agree": 6, "disagree": 0}, "on_each_pair's_order": {"agree": 13, "disagree": 0, "too_close_to_tell": 2}, "mean_difference": 0.36, "mean_absolute_difference_as_percent_of_the_mean_size": 19.5, "mean_absolute_difference_in_changes_between_members_as_percent_of_their_mean_size": 16.4}, "LAK against r²SCAN": {"on_each_member's_sign": {"agree": 4, "disagree": 1, "too_close_to_tell": 1}, "on_each_pair's_order": {"agree": 14, "disagree": 0, "too_close_to_tell": 1}, "mean_difference": -0.317, "mean_absolute_difference_as_percent_of_the_mean_size": 19.2, "mean_absolute_difference_in_changes_between_members_as_percent_of_their_mean_size": 15.5}, "HSE06 against r²SCAN": {"on_each_member's_sign": {"agree": 6, "disagree": 0}, "on_each_pair's_order": {"agree": 14, "disagree": 0, "too_close_to_tell": 1}, "mean_difference": -0.191, "mean_absolute_difference_as_percent_of_the_mean_size": 13.5, "mean_absolute_difference_in_changes_between_members_as_percent_of_their_mean_size": 14.2}, "r²SCAN with spin–orbit coupling against r²SCAN": {"on_each_member's_sign": {"agree": 6, "disagree": 0}, "on_each_pair's_order": {"agree": 13, "disagree": 0, "too_close_to_tell": 2}, "mean_difference": 0.39, "mean_absolute_difference_as_percent_of_the_mean_size": 20.9, "mean_absolute_difference_in_changes_between_members_as_percent_of_their_mean_size": 17.5}}}, {"quantity": "the mean weak-field Hall coefficient at 295 K, for the phonons' own scattering, in 1e-10 m³/C", "methods_and_checks": ["Plane-wave PAW DFT, on perfect crystals at zero pressure, some of which may really be disordered, or stable only at another pressure or temperature. The main method is r²SCAN. The linearised Boltzmann equation was solved at 295 K, at each functional's own 0 K lattice and without spin–orbit coupling, with harmonic phonons and their couplings from density-functional perturbation theory. It leaves out thermal expansion, anharmonicity, defects and all other scattering. The mean is a third of the Hall tensor's trace, and is negative for electrons. Our Hall coefficients missed their lab check, which was fixed beforehand for equal paths. In 15 nonmagnetic compounds at room temperature, two of them silicides and none an aluminide, the main method's differed from the measured ones by a median 59%, with one sign wrong, and 5 of 14 elements' signs were wrong too. For equal times the compounds' differed by 57%, with no sign wrong. With the phonons' own scattering they differed by 39%, with no sign wrong, in the 14 that gave a value. Most of the measurements are of films or were read off figures, and three doubtful ones were left out. Other studies of three of our worst misses, which we looked for only afterwards, differ from those used by up to tenfold and lie nearer to ours, so these figures may overstate our errors up to twofold."], "members": [{"member": "Pd2In3 (P-3m1)", "r²SCAN": 2.45}, {"member": "PdIn (Pm-3m)", "r²SCAN": 0.687, "PBEsol": 0.719, "RPBE": 0.498}, {"member": "Pd3In (I4/mmm)", "r²SCAN": 5.99}, {"member": "Pd3In (Pm-3m)", "note": "In HSE06 the program warned of a possible lower state, with a gap or unpaired spins, though true metals can get that warning too. None was searched for. In PBEsol the program puts the Hall tensor's numerical error at over 5%.", "r²SCAN": -0.623, "PBEsol": 0.001, "RPBE": -0.44}], "agreement": {"margin": 0.05, "all methods": {"on_each_member's_sign": {"agree": 1, "disagree": 0, "too_close_to_tell": 1}, "on_each_pair's_order": {"agree": 1, "disagree": 0}}, "PBEsol against r²SCAN": {"on_each_member's_sign": {"agree": 1, "disagree": 0, "too_close_to_tell": 1}, "on_each_pair's_order": {"agree": 1, "disagree": 0}, "mean_difference": 0.328, "mean_absolute_difference_as_percent_of_the_mean_size": 50.1, "mean_absolute_difference_in_changes_between_members_as_percent_of_their_mean_size": 45.2}, "RPBE against r²SCAN": {"on_each_member's_sign": {"agree": 2, "disagree": 0}, "on_each_pair's_order": {"agree": 1, "disagree": 0}, "mean_difference": -0.003, "mean_absolute_difference_as_percent_of_the_mean_size": 28.4, "mean_absolute_difference_in_changes_between_members_as_percent_of_their_mean_size": 28.4}}}, {"quantity": "the transverse magnetoresistance at 295 K, in 10 T and for a path of 10 nm, in %", "methods_and_checks": ["Plane-wave PAW DFT, on perfect crystals at zero pressure, some of which may really be disordered, or stable only at another pressure or temperature. The main method is r²SCAN. Every method takes the main one's 0 K lattice. The transport is semiclassical, and the scattering isn't calculated: all states are assumed to have equal paths. It's a mean over three axes at right angles, and has no lab check."], "members": [{"member": "Pd2In3 (P-3m1)", "r²SCAN": 1.0, "PBEsol": 1.1, "LAK": 1.0, "HSE06": 1.0, "r²SCAN with spin–orbit coupling": 1.0}, {"member": "PdIn (Pm-3m)", "r²SCAN": 0.52, "PBEsol": 0.51, "LAK": 0.51, "HSE06": 0.49, "r²SCAN with spin–orbit coupling": 0.51}, {"member": "Pd5In3 (Pbam)", "note": "In HSE06 the program warned of a possible lower state, with a gap or unpaired spins, though true metals can get that warning too. None was searched for.", "r²SCAN": 4.9, "PBEsol": 4.7, "LAK": 5.1, "HSE06": 4.8, "r²SCAN with spin–orbit coupling": 5.3}, {"member": "Pd2In (Pnma)", "r²SCAN": 2.9, "PBEsol": 2.6, "LAK": 3.1, "HSE06": 2.8, "r²SCAN with spin–orbit coupling": 3.5}, {"member": "Pd3In (I4/mmm)", "r²SCAN": 3.0, "PBEsol": 3.1, "LAK": 2.9, "HSE06": 3.0, "r²SCAN with spin–orbit coupling": 2.7}, {"member": "Pd3In (Pm-3m)", "note": "In HSE06 the program warned of a possible lower state, with a gap or unpaired spins, though true metals can get that warning too. None was searched for.", "r²SCAN": 1.4, "PBEsol": 1.5, "LAK": 1.2, "HSE06": 1.1, "r²SCAN with spin–orbit coupling": 1.1}], "agreement": {"margin": 0.01, "all methods": {"on_each_member's_sign": {"agree": 6, "disagree": 0}, "on_each_pair's_order": {"agree": 14, "disagree": 1}}, "PBEsol against r²SCAN": {"on_each_member's_sign": {"agree": 6, "disagree": 0}, "on_each_pair's_order": {"agree": 15, "disagree": 0}, "mean_difference": -0.035, "mean_absolute_difference_as_percent_of_the_mean_size": 5.9, "mean_absolute_difference_in_changes_between_members_as_percent_of_their_mean_size": 10.2}, "LAK against r²SCAN": {"on_each_member's_sign": {"agree": 6, "disagree": 0}, "on_each_pair's_order": {"agree": 14, "disagree": 1}, "mean_difference": 0.015, "mean_absolute_difference_as_percent_of_the_mean_size": 5.2, "mean_absolute_difference_in_changes_between_members_as_percent_of_their_mean_size": 9.9}, "HSE06 against r²SCAN": {"on_each_member's_sign": {"agree": 6, "disagree": 0}, "on_each_pair's_order": {"agree": 15, "disagree": 0}, "mean_difference": -0.0883, "mean_absolute_difference_as_percent_of_the_mean_size": 3.9, "mean_absolute_difference_in_changes_between_members_as_percent_of_their_mean_size": 6.4}, "r²SCAN with spin–orbit coupling against r²SCAN": {"on_each_member's_sign": {"agree": 6, "disagree": 0}, "on_each_pair's_order": {"agree": 14, "disagree": 1}, "mean_difference": 0.065, "mean_absolute_difference_as_percent_of_the_mean_size": 11.7, "mean_absolute_difference_in_changes_between_members_as_percent_of_their_mean_size": 22.5}}}]}